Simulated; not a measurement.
{"formula": "CuZr5S10", "space_group": "P1", "property": "electric field gradients and quadrupole couplings", "method": {"name": "r²SCAN", "program": "dft", "known_error": "In our tests on 74 crystals, 83 quadrupole couplings of various elements lay typically 10% from the measured ones, and within 25% four times in five, though small ones can be far off."}, "notes": ["The gradients are for atoms at rest. Vzz is the tensor's principal value of largest size. A coupling is the size of eQVzz/h, for the isotope's tabulated quadrupole moment Q (Stone, IAEA, INDC(NDS)-0833, 2021). A site's number counts its element's sites in the structure's order."], "caution": "Some of these results are doubtful; see the notes after them.", "structure": {"cell": {"a": 6.357, "b": 7.1, "c": 8.797, "alpha": 105.62, "beta": 111.2, "gamma": 89.96}, "sites": [["Cu", "1a", 0, 0, 0], ["Zr", "1a", 0.0089, 0.9739, 0.3548], ["Zr", "1a", 0.2163, 0.3706, 0.7507], ["Zr", "1a", 0.4091, 0.7695, 0.1545], ["Zr", "1a", 0.6098, 0.1697, 0.5513], ["Zr", "1a", 0.8071, 0.5745, 0.9537], ["S", "1a", 0.0944, 0.7169, 0.8518], ["S", "1a", 0.1249, 0.6298, 0.2474], ["S", "1a", 0.2967, 0.1239, 0.2556], ["S", "1a", 0.3247, 0.0283, 0.6489], ["S", "1a", 0.498, 0.5156, 0.6574], ["S", "1a", 0.5254, 0.4288, 0.0488], ["S", "1a", 0.6885, 0.9224, 0.0536], ["S", "1a", 0.725, 0.8273, 0.4481], ["S", "1a", 0.896, 0.3156, 0.4583], ["S", "1a", 0.9257, 0.2253, 0.8503]], "relaxed_in": "r²SCAN", "starting_structure": "a guess, made by putting other elements into another crystal's structure, and relaxing or resizing it with learned potentials"}, "values": {"sites": {"Cu": {"Vzz_1e21_V_per_m2": -1.24, "asymmetry": 0.21, "Vzz_axis": "towards a neighbouring S", "isotope": "63Cu", "quadrupole_coupling_size_MHz": 6.62, "highest_NQR_line_MHz": 3.33}, "Zr1": {"Vzz_1e21_V_per_m2": -1.87, "asymmetry": 0.09, "isotope": "91Zr", "quadrupole_coupling_size_MHz": 7.95, "highest_NQR_line_MHz": 2.38}, "Zr2": {"Vzz_1e21_V_per_m2": -2.46, "asymmetry": 0.77, "isotope": "91Zr", "quadrupole_coupling_size_MHz": 10.5, "highest_NQR_line_MHz": 2.88}, "Zr3": {"Vzz_1e21_V_per_m2": 1.53, "asymmetry": 0.54, "isotope": "91Zr", "quadrupole_coupling_size_MHz": 6.5, "highest_NQR_line_MHz": 1.86}, "Zr4": {"Vzz_1e21_V_per_m2": 3.71, "asymmetry": 0.54, "isotope": "91Zr", "quadrupole_coupling_size_MHz": 15.8, "highest_NQR_line_MHz": 4.5}, "Zr5": {"Vzz_1e21_V_per_m2": -2.39, "asymmetry": 0.86, "isotope": "91Zr", "quadrupole_coupling_size_MHz": 10.2, "highest_NQR_line_MHz": 2.76}, "S1": {"Vzz_1e21_V_per_m2": 3.7, "asymmetry": 0.17, "isotope": "33S", "quadrupole_coupling_size_MHz": 6.22, "highest_NQR_line_MHz": 3.12}, "S2": {"Vzz_1e21_V_per_m2": 0.24, "asymmetry": 0.48, "isotope": "33S", "quadrupole_coupling_size_MHz": 0.401, "highest_NQR_line_MHz": 0.208}, "S3": {"Vzz_1e21_V_per_m2": 3.4, "asymmetry": 0.21, "isotope": "33S", "quadrupole_coupling_size_MHz": 5.7, "highest_NQR_line_MHz": 2.87}, "S4": {"Vzz_1e21_V_per_m2": -0.29, "asymmetry": 0.24, "isotope": "33S", "quadrupole_coupling_size_MHz": 0.493, "highest_NQR_line_MHz": 0.249}, "S5": {"Vzz_1e21_V_per_m2": 0.48, "asymmetry": 0.91, "isotope": "33S", "quadrupole_coupling_size_MHz": 0.809, "highest_NQR_line_MHz": 0.456}, "S6": {"Vzz_1e21_V_per_m2": -0.32, "asymmetry": 0.71, "isotope": "33S", "quadrupole_coupling_size_MHz": 0.54, "highest_NQR_line_MHz": 0.292}, "S7": {"Vzz_1e21_V_per_m2": 3.86, "asymmetry": 0.12, "isotope": "33S", "quadrupole_coupling_size_MHz": 6.47, "highest_NQR_line_MHz": 3.24}, "S8": {"Vzz_1e21_V_per_m2": -0.26, "asymmetry": 0.73, "isotope": "33S", "quadrupole_coupling_size_MHz": 0.431, "highest_NQR_line_MHz": 0.234}, "S9": {"Vzz_1e21_V_per_m2": 0.58, "asymmetry": 0.83, "isotope": "33S", "quadrupole_coupling_size_MHz": 0.968, "highest_NQR_line_MHz": 0.538}, "S10": {"Vzz_1e21_V_per_m2": 2.84, "asymmetry": 0.09, "isotope": "33S", "quadrupole_coupling_size_MHz": 4.77, "highest_NQR_line_MHz": 2.39}}}, "ground_state": {"method": "r²SCAN", "program": "dft", "energy_above_hull_meV_per_atom": 20, "magnetic_order": "none"}, "notes_on_the_results": {"notes": ["By Löwdin's projections, Cu's d orbitals hold 9.72 electrons, and dxy + dx²−y² − (dxz + dyz)/2 − dz² is 0.00, with z along the axis of Vzz. These counts move charge from anions to cations, so they compare only between sites with like neighbours, and to about 0.03 electron. A positive imbalance makes Vzz more positive, but uneven p orbitals, which aren't counted, often outweigh it.", "At Zr1, Zr2, Zr3, Zr4, Zr5, S1, S2, S3, S4, S5, S6, S7, S8, S9 and S10, a coarser mesh of k-points may change the gradient by up to a quarter, or by 0.04 × 10²¹ V/m² where it is small.", "Where the asymmetry is near 1, Vzz's sign and axis say little.", "The remaining notes are on the crystal's structure and ground state.", "The ground state's Fermi level lies about 0.3 eV above a gap of about 1.1 eV, with 1 electron between them for every 16 atoms."]}, "run_times": {"this_property": ["r²SCAN single point with electric field gradients, 2 runs (16 atoms): 45 s (280 k-points) and 80 s (560 k-points) on 16 vCPUs (AMD EPYC).", "r²SCAN single point (16 atoms, 630 k-points): 2.1 min on 16 vCPUs (AMD EPYC).", "Together these used 67 vCPU-minutes."]}}